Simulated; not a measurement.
{"series": "Si on Sn's site in different crystals", "what_changes": "the host, in order of its band gap", "about": "These values are gathered from the members' own records, and the series may have further members that aren't given here. A pair of members is compared in the methods that have both. The methods disagree on it if two put it in opposite orders, each by more than any stated margin, and it's otherwise too close to tell if one is within that margin. Signs are counted likewise. A percentage is null where the mean size is within the margin. Agreement between methods doesn't show that they're right.", "quantities": [{"quantity": "the donor level, at which it stops being positive, in eV below the conduction-band bottom", "methods_and_checks": ["Each member is one guest atom in a supercell at one k-point, corrected for the cell's size, and usually by a larger cell in r²SCAN, which in narrow gaps has four. With VASP its structures were searched for in PBEsol and relaxed in r²SCAN, with rVV10 where that is named. The hybrids HSE06 and DD-RSH-CAM, in our DFT code, start mainly from those and from each other's, and r²SCAN's levels are set against HSE06's band edges, so the three aren't independent. Spin–orbit coupling is left out. Where an element has several sites, members may be on different ones. A value that isn't settled is left out, and the members' own records have further doubts. On 104 measured levels r²SCAN was 14% of the gap off on average, which passed our mark. It missed on 3d metals on a site and in Ge. On 105 measured levels HSE06 was 13% of the gap off on average, which passed our mark. It missed on 3d metals on a site, on interstitials and in Ge. On 98 measured levels DD-RSH-CAM was 16% of the gap off on average, which passed our mark. It missed on 3d metals on a site, on interstitials, in Ge, on single acceptors, on interstitial hydrogen and on 3d metals. The tests of the method as it's run here weren't blind: the calculation, and our rules for which values count, were refined after results on those cases had been seen, though nothing was fitted to them. In earlier blind tests against measurement, all three passed our mark on hydrogen and missed it on single donors, and r²SCAN passed it on 3d metals and missed it on single acceptors. A level in the gap is never negative, so the tally of signs says nothing here."], "members": [{"member": "SnO (P4/nmm)", "note": "A spread carrier makes it less sure in HSE06. It isn't settled in r²SCAN+rVV10 and DD-RSH-CAM.", "HSE06": 0.07}, {"member": "SnO2 (P4_2/mnm)", "note": "It rests on a trapped carrier's orbital in r²SCAN.", "r²SCAN": 2.13, "HSE06": 2.36, "DD-RSH-CAM": 2.34}, {"member": "Zn2SnO4 (P4_122)", "note": "None is counted, though there may be one, in r²SCAN. It isn't settled in HSE06 and DD-RSH-CAM."}]}, {"quantity": "formation energy from the elements at 0 K, with the Fermi level in mid-gap, in eV", "methods_and_checks": ["The guest comes from its element at 0 K, and any atom that it replaces returns to its own, so no compound limits their chemical potentials. The Fermi level is in the middle of HSE06's gap, and each method has its own lowest charge there. The elements have r²SCAN's structures and magnetic orders in each method, but for weak moments and moves worth under 0.05 eV, and any change that r²SCAN found in a larger supercell is added in each. Unless it's noted otherwise, the r²SCAN and rev-vdW-DF2 values are VASP's, shifted by our DFT code's difference from it on single points in r²SCAN. The HSE06 value comes from the same code and supercells as its levels, with no dispersion forces. The rev-vdW-DF2 value comes from single points in VASP on r²SCAN's structures and spins, at each charge within 0.5 eV of the lowest in r²SCAN. HSE06's and rev-vdW-DF2's formation energies haven't been checked against measurements."], "members": [{"member": "SnO (P4/nmm)", "note": "The charge in mid-gap is +1 in r²SCAN+rVV10, +2 in HSE06, 0 in rev-vdW-DF2.", "r²SCAN+rVV10": 0.05, "HSE06": -0.22, "rev-vdW-DF2": 0.03}, {"member": "SnO2 (P4_2/mnm)", "r²SCAN": -1.6, "HSE06": -1.64, "rev-vdW-DF2": -2.07}, {"member": "Zn2SnO4 (P4_122)", "r²SCAN": -2.52, "HSE06": -2.75, "rev-vdW-DF2": -2.77}], "agreement": {"margin": 0.1, "all methods": {"on_each_member's_sign": {"agree": 2, "disagree": 0, "too_close_to_tell": 1}, "on_each_pair's_order": {"agree": 3, "disagree": 0}}, "rev-vdW-DF2 against HSE06": {"on_each_member's_sign": {"agree": 2, "disagree": 0, "too_close_to_tell": 1}, "on_each_pair's_order": {"agree": 3, "disagree": 0}, "mean_difference": -0.0667, "mean_absolute_difference_as_percent_of_the_mean_size": 15.2, "mean_absolute_difference_in_changes_between_members_as_percent_of_their_mean_size": 26.9}, "r²SCAN against HSE06": {"on_each_member's_sign": {"agree": 2, "disagree": 0}, "on_each_pair's_order": {"agree": 1, "disagree": 0}, "mean_difference": 0.135, "mean_absolute_difference_as_percent_of_the_mean_size": 6.2, "mean_absolute_difference_in_changes_between_members_as_percent_of_their_mean_size": 17.1}}}]}